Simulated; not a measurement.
{"material": "Pm-3m Fe₄N(100) on Fm-3m LaSe(100)", "family": "joints between two conductors", "design": {"substrate": "LaSe", "film": "Fe4N", "fit": 1}, "method": "One abrupt interface between two stoichiometric slabs in vacuum, at 0 K, with the film strained to the substrate. Indices are on the axes of each space group's standard setting. Each crystal was relaxed beforehand in r²SCAN+rVV10 in VASP. The learned potential PET-MAD ranked its faces and endings, and with D3 chose the arrangement, and but for magnetic metals and some other magnets set the film's thinning and inner displacements and each slab's far face, which DFT holds as they are. r²SCAN+rVV10 in our DFT code (PAW, 480 eV, dipole correction) relaxed up to 6 Å on each side of the interface, and the same atoms of each slab alone, for up to three pairs of endings. The values are those of the pair with the highest work of separation less the cost of its two cuts, which is the potential's less what the bare slabs gain in DFT.", "check_against_measurements": {"summary": "The works were compared with published values for 30 pairs. The 6 pairs of solid elements, whose values rest on estimated surface energies, were 0.27 J/m² off (root mean square), but the 24 of a metal on a carbide, nitride or boride, mostly measured as liquid drops and then raised by 28% (the median by which the solid metals' calculated surface energies exceed their liquids' measured surface tensions), were 1.3 J/m² too high on average, and their differences hardly beat predicting none (1.15 against 1.26 J/m²). The work functions of 41 faces, nearly all of elements, were 0.31 eV off, and 0.11 eV too low on average. Works between other compounds, and the distance, are unchecked. About a fifth of the library was added after this comparison: most of its magnets, ordered alloys and semimetals, every crystal of over 24 atoms, and those with Pr, Nd or a noble gas.", "properties": {"work of separation": {"bar": "missed, with an error in a change of 1.18 J/m², against a bar of 0.45 and 1.44 for predicting no change", "least_change_taken_as_resolved": "1.45 J/m²"}, "contact potential": {"bar": "missed, with an error in a change of 0.41 eV, against a bar of 0.30 and 0.82 for predicting no change", "least_change_taken_as_resolved": "0.45 eV"}}}, "warnings": ["r²SCAN often makes a magnetic metal's moments too large, as it may Fe₄N's.", "Nothing tests how far the two crystals would react in time, or whether this interface could be grown. Other faces, endings or oxygen contents can give very different values."], "substrate": {"formula": "LaSe", "space_group": "Fm-3m", "lattice_lengths_A": [6.083, 6.083, 6.083], "face": "(100)", "cells_in_the_ending": 1, "outer_planes_before_relaxing": "LaSe, LaSe at 3.0 Å", "on_the_relaxed_bare_face": "each element's outermost atom lies at a depth of 0.0 Å for Se and 0.3 Å for La", "bare_work_function_eV": 2.35}, "film": {"formula": "Fe4N", "space_group": "Pm-3m", "lattice_lengths_A": [3.789, 3.789, 3.789], "face": "(100)", "cells_in_the_ending": 1, "outer_planes_before_relaxing": "Fe₂, Fe₂N at 1.9 Å", "on_the_relaxed_bare_face": "each element's outermost atom lies at a depth of 0.0 Å for Fe and 1.9 Å for N", "note": "The lattice lengths are the unstrained crystal's, and the bare levels the strained film's.", "bare_work_function_eV": 4.13}, "fit": "5 cells of Fe₄N(100) on 4 of LaSe(100), with [02-1] along [011], in 74.0 Å² and 132 atoms; the film is strained by +1.5% and +1.5% in the plane and −1.7% along its normal", "values": {"work_of_separation_J_per_m2": 1.91, "shortest_distance_across_A": 2.16, "contact_potential_eV": 1.78}, "standard_errors": {}, "definitions": {"work_of_separation_J_per_m2": "The energy to part the interface into two relaxed slabs, with the film still strained.", "shortest_distance_across_A": "The shortest distance between an atom of the substrate and one of the film.", "contact_potential_eV": "The film's work function less the substrate's, on the bare faces that join."}, "search": ["the learned potential PET-MAD, with D3's dispersion, relaxed 32 placings of 2 pairs of endings, and has a work of separation of 2.41 J/m² for this one", "LaSe ends, before relaxing and in one cell of its face, in LaSe, LaSe at 3.0 Å", "Fe₄N ends, before relaxing and in one cell of its face, in Fe₂, Fe₂N at 1.9 Å", "the potential has no spin, and was given Cr in place of Fe", "in the search, magnetic Fe₄N kept its bulk's structure throughout"], "other_endings": ["in the same DFT with Fe₄N ending in Fe₂N, Fe₂ at 1.9 Å, which ranks 0.22 J/m² behind: contact potential +1.98 eV and work of separation 1.59 J/m², with a bare work function of 4.33 eV for Fe₄N and N–La nearest across (its joined cell's furthest atom, of Fe, moved 0.71 Å)"], "bonding": "shortest distance across 2.16 Å (Fe–La, the film's atom first); contacts within 1.17 times their covalent radii and 0.7 Å of both atoms' shortest: Fe–La 8.1 per nm² at 2.16–3.16 Å, Fe–Se 10.8 per nm² at 2.48–2.81 Å", "magnetism": ["bulk Fe₄N is ferromagnetic, with 2.7 to 3.1 µB on Fe and 10.9 µB for each formula unit, which came lowest from 6 collinear starts in VASP's r²SCAN before it was relaxed, by 132 meV for each magnetic atom; longer and non-collinear orders weren't tried, and the real crystal's may differ", "in our DFT code's spheres, which differ from VASP's, its magnetic atoms nearest the interface have 1.4 to 3.0 µB on Fe, against 3.0 to 3.1 µB on Fe at the bare face; inside the slab they have 2.5 to 3.1 µB on Fe", "with spins started as in the bulk, the joined cell has 216.8 µB, and its parts 227.9"], "moments_of_the_structures_atoms_bohr_magnetons": [-0.01, 0.0, -0.0, -0.0, -0.01, -0.0, -0.11, 0.0, -0.01, 0.0, 0.0, -0.0, -0.01, -0.01, -0.21, 0.0, -0.01, 0.0, 0.0, -0.0, -0.01, -0.01, -0.21, 0.0, -0.01, 0.0, -0.0, -0.0, -0.01, -0.0, -0.04, 0.0, 2.76, 2.76, 0.06, 3.09, 2.48, 2.57, 2.57, 0.08, 3.13, 2.48, 2.57, 2.57, 0.08, 3.13, 2.37, 2.45, 2.44, 0.03, 2.98, 1.38, 2.77, 2.76, 0.06, 3.09, 2.49, 2.57, 2.57, 0.08, 3.13, 2.48, 2.57, 2.57, 0.07, 3.13, 2.46, 2.5, 2.45, 0.03, 2.98, 2.37, 2.76, 2.76, 0.06, 3.09, 2.49, 2.57, 2.57, 0.08, 3.13, 2.48, 2.57, 2.56, 0.07, 3.13, 2.46, 2.44, 2.42, 0.03, 2.99, 2.37, 2.76, 2.77, 0.06, 3.09, 2.49, 2.57, 2.57, 0.08, 3.13, 2.48, 2.56, 2.57, 0.07, 3.13, 2.46, 2.42, 2.5, 0.03, 2.99, 2.37, 2.77, 2.77, 0.06, 3.09, 2.49, 2.57, 2.57, 0.08, 3.13, 2.48, 2.57, 2.57, 0.07, 3.12, 2.46, 2.5, 2.5, 0.03, 2.78, 2.38], "structure": {"cell_A": [[8.603, 0.0, 0.0], [0.0, 8.603, 0.0], [0.0, 0.0, 38.4]], "symbols": "La Se La Se La Se La Se La Se La Se La Se La Se La Se La Se La Se La Se La Se La Se La Se La Se Fe Fe N Fe Fe Fe Fe N Fe Fe Fe Fe N Fe Fe Fe Fe N Fe Fe Fe Fe N Fe Fe Fe Fe N Fe Fe Fe Fe N Fe Fe Fe Fe N Fe Fe Fe Fe N Fe Fe Fe Fe N Fe Fe Fe Fe N Fe Fe Fe Fe N Fe Fe Fe Fe N Fe Fe Fe Fe N Fe Fe Fe Fe N Fe Fe Fe Fe N Fe Fe Fe Fe N Fe Fe Fe Fe N Fe Fe Fe Fe N Fe Fe Fe Fe N Fe Fe", "substrate_atoms": 32, "positions_from_the_learned_potential_A": [[2.15, 2.16, 7.18], [8.6, 0.01, 6.89], [8.6, 0.0, 10.04], [2.15, 2.15, 10.08], [2.15, 2.14, 13.1], [8.6, 8.6, 13.12], [0.01, 8.57, 16.18], [2.15, 2.12, 16.26], [2.15, 6.46, 7.18], [8.6, 4.31, 6.89], [8.6, 4.3, 10.04], [2.15, 6.46, 10.08], [2.15, 6.45, 13.1], [8.6, 4.29, 13.02], [0.0, 4.27, 16.03], [2.16, 6.42, 16.26], [6.45, 2.16, 7.18], [4.3, 0.01, 6.89], [4.3, 0.0, 10.04], [6.45, 2.15, 10.08], [6.45, 2.14, 13.1], [4.3, 8.59, 13.02], [4.31, 8.57, 16.03], [6.46, 2.11, 16.26], [6.45, 6.46, 7.18], [4.3, 4.31, 6.89], [4.3, 4.3, 10.04], [6.45, 6.46, 10.08], [6.46, 6.44, 13.1], [4.3, 4.29, 13.11], [4.31, 4.26, 16.18], [6.46, 6.42, 16.27], [6.03, 5.13, 31.51], [3.45, 5.99, 31.51], [4.31, 4.26, 31.51], [5.17, 6.85, 29.65], [4.31, 4.26, 29.65], [6.03, 5.13, 27.79], [3.45, 5.99, 27.79], [4.31, 4.26, 27.79], [5.17, 6.85, 25.92], [4.31, 4.26, 25.92], [6.03, 5.13, 24.06], [3.45, 5.99, 24.06], [4.31, 4.26, 24.06], [5.17, 6.85, 22.2], [4.31, 4.26, 22.2], [6.03, 5.13, 20.34], [3.45, 5.99, 20.34], [4.31, 4.26, 20.34], [5.17, 6.85, 18.47], [4.31, 4.26, 18.47], [7.75, 1.68, 31.51], [5.17, 2.54, 31.51], [6.03, 0.82, 31.51], [6.89, 3.4, 29.65], [6.03, 0.82, 29.65], [7.75, 1.68, 27.79], [5.17, 2.54, 27.79], [6.03, 0.82, 27.79], [6.89, 3.4, 25.92], [6.03, 0.82, 25.92], [7.75, 1.68, 24.06], [5.17, 2.54, 24.06], [6.03, 0.82, 24.06], [6.89, 3.4, 22.2], [6.03, 0.82, 22.2], [7.75, 1.68, 20.34], [5.17, 2.54, 20.34], [6.03, 0.82, 20.34], [6.89, 3.4, 18.47], [6.03, 0.82, 18.47], [2.59, 3.4, 31.51], [0.01, 4.26, 31.51], [0.87, 2.54, 31.51], [1.73, 5.13, 29.65], [0.87, 2.54, 29.65], [2.59, 3.4, 27.79], [0.01, 4.26, 27.79], [0.87, 2.54, 27.79], [1.73, 5.13, 25.92], [0.87, 2.54, 25.92], [2.59, 3.4, 24.06], [0.01, 4.26, 24.06], [0.87, 2.54, 24.06], [1.73, 5.13, 22.2], [0.87, 2.54, 22.2], [2.59, 3.4, 20.34], [0.01, 4.26, 20.34], [0.87, 2.54, 20.34], [1.73, 5.13, 18.47], [0.87, 2.54, 18.47], [4.31, 8.57, 31.51], [1.73, 0.82, 31.51], [2.59, 7.71, 31.51], [3.45, 1.68, 29.65], [2.59, 7.71, 29.65], [4.31, 8.57, 27.79], [1.73, 0.82, 27.79], [2.59, 7.71, 27.79], [3.45, 1.68, 25.92], [2.59, 7.71, 25.92], [4.31, 8.57, 24.06], [1.73, 0.82, 24.06], [2.59, 7.71, 24.06], [3.45, 1.68, 22.2], [2.59, 7.71, 22.2], [4.31, 8.57, 20.34], [1.73, 0.82, 20.34], [2.59, 7.71, 20.34], [3.45, 1.68, 18.47], [2.59, 7.71, 18.47], [0.87, 6.85, 31.51], [6.89, 7.71, 31.51], [7.75, 5.99, 31.51], [0.01, 8.57, 29.65], [7.75, 5.99, 29.65], [0.87, 6.85, 27.79], [6.89, 7.71, 27.79], [7.75, 5.99, 27.79], [0.01, 8.57, 25.92], [7.75, 5.99, 25.92], [0.87, 6.85, 24.06], [6.89, 7.71, 24.06], [7.75, 5.99, 24.06], [0.01, 8.57, 22.2], [7.75, 5.99, 22.2], [0.87, 6.85, 20.34], [6.89, 7.71, 20.34], [7.75, 5.99, 20.34], [0.01, 8.57, 18.47], [7.75, 5.99, 18.47]], "relaxed_positions_A": [[2.15, 2.16, 7.18], [8.6, 0.01, 6.89], [8.6, 0.0, 10.04], [2.15, 2.15, 10.08], [2.15, 2.14, 13.06], [8.6, 8.6, 13.07], [0.0, 8.59, 16.06], [2.12, 2.13, 16.14], [2.15, 6.46, 7.18], [8.6, 4.31, 6.89], [8.6, 4.3, 10.04], [2.15, 6.46, 10.08], [2.15, 6.45, 13.06], [8.6, 4.3, 13.09], [0.0, 4.29, 16.15], [2.14, 6.46, 16.14], [6.45, 2.16, 7.18], [4.3, 0.01, 6.89], [4.3, 0.0, 10.04], [6.45, 2.15, 10.08], [6.46, 2.14, 13.06], [4.3, 8.6, 13.09], [4.3, 8.59, 16.15], [6.47, 2.11, 16.13], [6.45, 6.46, 7.18], [4.3, 4.31, 6.89], [4.3, 4.3, 10.04], [6.45, 6.46, 10.08], [6.45, 6.45, 13.06], [4.3, 4.3, 13.2], [4.31, 4.28, 16.29], [6.48, 6.45, 16.13], [6.03, 5.14, 31.37], [3.44, 6.0, 31.37], [4.3, 4.28, 31.37], [5.16, 6.86, 29.5], [4.3, 4.28, 29.5], [6.03, 5.14, 27.64], [3.44, 6.0, 27.64], [4.3, 4.28, 27.64], [5.16, 6.86, 25.78], [4.3, 4.28, 25.78], [6.03, 5.14, 23.92], [3.44, 6.0, 23.92], [4.3, 4.28, 23.92], [5.16, 6.86, 22.1], [4.3, 4.28, 22.09], [6.04, 5.12, 20.26], [3.46, 6.02, 20.25], [4.31, 4.28, 20.26], [5.12, 6.75, 18.58], [4.32, 4.28, 18.45], [7.75, 1.7, 31.37], [5.16, 2.56, 31.37], [6.03, 0.84, 31.37], [6.89, 3.42, 29.5], [6.03, 0.84, 29.5], [7.75, 1.7, 27.64], [5.16, 2.56, 27.64], [6.03, 0.84, 27.64], [6.89, 3.42, 25.78], [6.03, 0.84, 25.78], [7.75, 1.7, 23.92], [5.16, 2.56, 23.92], [6.03, 0.84, 23.92], [6.89, 3.43, 22.1], [5.98, 0.82, 22.06], [7.75, 1.74, 20.36], [5.14, 2.55, 20.26], [6.01, 0.84, 20.19], [6.79, 3.46, 18.58], [6.36, 1.03, 18.36], [2.58, 3.42, 31.37], [0.0, 4.28, 31.37], [0.86, 2.56, 31.37], [1.72, 5.14, 29.5], [0.86, 2.56, 29.5], [2.58, 3.42, 27.64], [0.0, 4.28, 27.64], [0.86, 2.56, 27.64], [1.72, 5.14, 25.78], [0.86, 2.56, 25.78], [2.58, 3.42, 23.92], [0.0, 4.28, 23.92], [0.86, 2.56, 23.92], [1.73, 5.14, 22.1], [0.85, 2.61, 22.06], [2.57, 3.44, 20.25], [0.01, 4.29, 20.05], [0.86, 2.58, 20.19], [1.85, 5.11, 18.58], [1.02, 2.22, 18.36], [4.3, 8.59, 31.37], [1.72, 0.84, 31.37], [2.58, 7.72, 31.37], [3.44, 1.7, 29.5], [2.58, 7.72, 29.5], [4.3, 8.59, 27.64], [1.72, 0.84, 27.64], [2.58, 7.72, 27.64], [3.44, 1.7, 25.78], [2.58, 7.72, 25.78], [4.3, 8.59, 23.92], [1.72, 0.84, 23.92], [2.58, 7.72, 23.92], [3.45, 1.7, 22.1], [2.63, 7.74, 22.06], [4.3, 8.58, 20.05], [1.76, 0.84, 20.36], [2.6, 7.73, 20.19], [3.46, 1.81, 18.58], [2.24, 7.56, 18.36], [0.86, 6.86, 31.37], [6.89, 7.72, 31.37], [7.75, 6.0, 31.37], [0.0, 8.59, 29.5], [7.75, 6.0, 29.5], [0.86, 6.86, 27.64], [6.89, 7.72, 27.64], [7.75, 6.0, 27.64], [0.0, 8.59, 25.78], [7.75, 6.0, 25.78], [0.86, 6.86, 23.92], [6.89, 7.72, 23.92], [7.75, 6.0, 23.92], [0.0, 8.58, 22.11], [7.77, 5.96, 22.06], [0.86, 6.83, 20.35], [6.85, 7.72, 20.35], [7.75, 5.99, 20.19], [-0.0, 8.59, 18.81], [7.55, 6.34, 18.36]], "largest_force_eV_per_A": 0.063}, "run_times": ["structure search with the learned potential PET-MAD and D3 (132 atoms): 141 s on 16 vCPUs (AMD EPYC).", "r²SCAN+rVV10 relaxation of a slab in our DFT code, 5 runs (32 to 132 atoms): 57 to 2,122 s each on 16 vCPUs (Intel Xeon).", "r²SCAN+rVV10 single point of a slab in our DFT code, 4 runs (100 to 132 atoms): 143 to 779 s each on 60 vCPUs (AMD EPYC, Intel Xeon).", "r²SCAN+rVV10 single point of a slab in our DFT code (32 atoms): 38 s on 16 vCPUs (Intel Xeon)."]}